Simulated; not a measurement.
{"formula": "InSn3", "space_group": "P2_1/m", "property": "relaxed structure and formation energy", "method": {"name": "r²SCAN", "program": "dft", "known_error": "On alloys and other crystals with few anions or none in our tests, it missed measured formation enthalpies by 0.05 eV per atom and volumes by 1.5% on average. Its competing phases and elements may have used any of our builds. Put on one zero, their energies agreed within 0.13 meV per atom in nine of ten, but about one magnetic run in fifty ended in another state."}, "notes": ["DFT took every step of the relaxation. No distortion of lower symmetry was looked for, except any that an order of spins or orbitals brings, so the crystal may be unstable against one.", "The values with spin–orbit coupling rest on a further run, with no atom moved. All the others leave it out.", "The hull is built from a list of measured and predicted phases of these elements, in the same method. Most of those were relaxed by a learned potential and then loosely by DFT, which in a few left the potential's cell as it was.", "The states at the Fermi level are averaged over about 0.1 eV.", "A label such as Sn1 counts that element's sites, in the structure's order.", "The formation energy is relative to tetragonal In and grey Sn.", "r²SCAN puts grey tin, the reference for Sn, about 0.1 eV per atom too far below white tin, the metal (against the real difference in Mehl et al., arXiv:2010.07168). So a metal's formation energy can be about 0.1 eV too high for each Sn atom, as our fit to measured intermetallics also finds, with a wide scatter. That changes its energy above the hull only where elemental Sn is a competing phase."], "caution": "Some of these results are doubtful; see the notes after them.", "structure": {"cell": {"a": 6.684, "b": 3.45, "c": 9.899, "beta": 92.92}, "sites": [["In", "2e", 0.0333, 0.25, 0.3093], ["Sn", "2e", 0.3287, 0.25, 0.5556], ["Sn", "2e", 0.5615, 0.25, 0.1845], ["Sn", "2e", 0.8145, 0.25, 0.9375]], "relaxed_in": "r²SCAN", "before_relaxation": {"source": "a calculated one from the Alexandria database", "space_group": "P2_1/m", "cell": {"a": 5.755, "b": 3.42, "c": 11.225, "beta": 94.41}, "sites": [["In", "2e", 0.0497, 0.25, 0.3744], ["Sn", "2e", 0.4466, 0.25, 0.6218], ["Sn", "2e", 0.618, 0.25, 0.1286], ["Sn", "2e", 0.8795, 0.25, 0.8749]]}}, "values": {"formation_energy_eV_per_atom": 0.156, "energy_above_hull_meV_per_atom": 156, "cohesive_energy_eV_per_atom": 2.89, "band_gap_eV": 0.0, "states_at_fermi_level_per_eV_per_atom": 0.46, "unenhanced_sommerfeld_coefficient_mJ_per_K2_per_mol_of_atoms": 1.09, "density_g_per_cm3": 6.86, "volume_Å3_per_atom": 28.5, "magnetic_order": "none", "formation_energy_with_spin_orbit_eV_per_atom": 0.159, "band_gap_with_spin_orbit_eV": 0.0, "states_at_fermi_level_with_spin_orbit_per_eV_per_atom": 0.47, "dimensions_of_bonding": 3, "is_polar": false, "nearest_neighbours_Å": {"Sn–Sn": 3.04, "In–Sn": 3.06}, "neighbours": {"In": "6 Sn at 3.06 to 3.33 Å and 2 In at 3.45 Å", "Sn1": "3 In (1 at 3.06 and 2 at 3.31 Å) and 6 Sn (2 at 3.11, 2 at 3.15 and 2 at 3.45 Å)", "Sn2": "7 Sn at 3.04 to 3.45 Å and 1 In at 3.33 Å", "Sn3": "7 Sn at 3.04 to 3.45 Å and 2 In at 3.20 Å"}, "lowest_mixture_of_other_formulas": [{"formula": "Sn", "share_of_atoms": 0.75}, {"formula": "In", "share_of_atoms": 0.25}], "energy_above_that_mixture_meV_per_atom": 156}, "notes_on_the_results": {"notes": ["The crystal's relaxation moved far from the starting structure.", "Started from a learned potential's guess instead, DFT relaxes the crystal into another form, which isn't clearly lower.", "Another structure of this formula, one from the Materials Project in space group P6_3/mmc, lies 23 meV per atom above the crystal.", "No moments survive from a start with parallel spins."]}, "run_times": {"relaxation_and_ground_state": ["The learned potential PET-MAD, first guess at the structure, which DFT may not use (8 atoms): 11 s on 4 vCPUs (Intel Xeon).", "r²SCAN single point, 6 runs (8 atoms): from 6 s (144 k-points, light settings) to 13 s (144 k-points, spin-polarised, light settings) on 4 vCPUs, summing to 58 s.", "r²SCAN relaxation, 5 runs (8 atoms): from 14 s (180 k-points, 10 steps) to 80 s (432 k-points, 11 steps) on 16 vCPUs, summing to 3.6 min.", "r²SCAN relaxation, 2 runs (8 atoms, 70 k-points): 13 s (8 steps) and 21 s (11 steps) on 4 vCPUs.", "r²SCAN single point with band energies (8 atoms, 192 k-points, bands at 288 k-points): 8 s on 16 vCPUs (AMD EPYC).", "r²SCAN single point with density of states (8 atoms, 108 k-points, 864-point k-mesh for the density of states): 7 s on 16 vCPUs (AMD EPYC).", "r²SCAN+SOC single point with density of states (8 atoms, 108 k-points, 864-point k-mesh for the density of states): 40 s on 16 vCPUs (Intel Xeon).", "Together these used 79 vCPU-minutes."]}}